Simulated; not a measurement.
{"formula": "Y4FeSb", "space_group": "C2/c", "property": "orbital make-up of the electronic states", "method": {"name": "r²SCAN, with Löwdin's projections of the states", "program": "our DFT code", "known_error": "In our tests on 61 crystals, our DFT code and VASP agreed within 0.05 eV on a centre and 1 point on a share nine times in ten, but another choice of orbitals often changes a share by 10 to 60% of itself, and typically moves a centre by 0.1 eV, or by 0.3 for an early metal's d and 0.7 for a metal's p."}, "notes": ["Our DFT code projects the states on free atoms' orbitals, made orthogonal by Löwdin's method, and our own script averages over energy, so counts and shares are approximate.", "A shell's centre is the mean energy of the middle 80% of its filled states, over all its element's atoms, and its marks are the means around their 10% and 90% points. Its count includes its share of the bonds, so a formally empty shell has one too.", "Energies are from the Fermi level, and states are counted down to −12 eV, or −17 for Y 4d, Sb 5s and Sb 5p. A shell may have gaps between its marks, so its centre is a mean and needn't be a level. Weight in a distant band can pull a mark far out, and the centre too.", "Densities of states are of both spins, and are converged to about 5%, except beside narrow peaks and in dips. Those at the Fermi level are averaged over about 0.1 eV, so beside a steep edge they take in its tail.", "The rest of the states lies in shells that aren't named, such as most elements' outer s, or in no orbital, as between the atoms. Most metals' empty p shells aren't projected on, so their neighbours' counts and shares take in part of that weight.", "The d shell of Y is wide enough to take in part of the neighbours' states, so its weight in the filled states and at the Fermi level can be too high.", "These states are calculated without spin–orbit coupling, which would split Sb 5p.", "The remaining notes are on the crystal's structure and ground state.", "r²SCAN puts the magnetic metals Cr, Fe and Co too low in energy beside many of their compounds, so one that has been made can seem unstable, most of all where that element is among its competing phases.", "r²SCAN can give a metal moments that are too large, or that the real one lacks, and can choose the wrong order."], "values": {"filled_shells": {"Y 4d": {"electrons_per_atom": 2.1, "centre_eV": -1.56, "lower_mark_eV": -4.0, "upper_mark_eV": -0.3}, "Fe 3d": {"electrons_per_atom": 6.7, "centre_eV": -2.46, "lower_mark_eV": -3.3, "upper_mark_eV": -0.7}, "Sb 5s": {"electrons_per_atom": 1.5, "centre_eV": -9.84, "lower_mark_eV": -10.0, "upper_mark_eV": -8.4}, "Sb 5p": {"electrons_per_atom": 3.9, "centre_eV": -3.13, "lower_mark_eV": -4.1, "upper_mark_eV": -1.5}}, "states_at_the_fermi_level_per_eV_per_atom": 0.51, "mean_states_per_eV_per_atom_in_ranges_from_the_fermi_level": {"−1.5 to 0 eV": 0.95, "−0.3 to 0 eV": 0.63, "0 to 0.3 eV": 0.79, "0 to 1.5 eV": 1.07}, "shares_at_the_fermi_level_percent": {"Y 4d": 68, "Fe 3d": 14, "Sb 5p": 3, "the rest": 15}, "states_at_the_fermi_level_per_eV_per_atom_of_its_element": {"Y 4d": 0.52, "Fe 3d": 0.42, "Sb 5s": 0.012, "Sb 5p": 0.08}}, "structure": {"cell": {"a": 8.991, "b": 13.46, "c": 6.124, "beta": 116.49}, "sites": [["Y", "8f", 0.1131, 0.1742, 0.0755], ["Y", "8f", 0.2181, 0.4295, 0.3257], ["Fe", "4e", 0, 0.9994, 0.25], ["Sb", "4e", 0, 0.6259, 0.25]], "relaxed_in": "r²SCAN", "starting_structure": "a calculated one from the Alexandria database"}, "ground_state": {"method": "r²SCAN", "program": "our DFT code", "energy_above_hull_meV_per_atom": 104, "magnetic_order": "antiferromagnetic"}, "notes_on_the_results": {"notes": ["Within 1.5 eV of the Fermi level the density of states, per eV and atom and averaged over about 0.1 eV, is highest (1.36) at −0.65 eV. It stays above half of that from −1.63 to −0.18 eV, which reaches beyond those 1.5 eV. Within 1.5 eV of the Fermi level it is lowest (0.48) at −0.05 eV."]}, "run_times": {"this_property": ["Our DFT code, r²SCAN single point with density of states (24 atoms, 90 k-points, 440-point k-mesh for the density of states, spin-polarised): 21 min on 16 vCPUs (AMD EPYC)."]}}